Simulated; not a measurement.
{"series": "Ions by the loss of Cl from TaHₙCl3, in the gas", "what_changes": "the number of H ligands, n", "about": "These values are gathered from the members' own records, and the series may have further members that aren't given here. A pair of members is compared in the methods that have both. The methods disagree on it if two put it in opposite orders, each by more than any stated margin, and it's otherwise too close to tell if one is within that margin. Signs are counted likewise. A percentage is null where the mean size is within the margin. Agreement between methods doesn't show that they're right.", "quantities": [{"quantity": "the threshold at 0 K of dissociative attachment, with the electron on what is lost, in eV", "methods_and_checks": ["A threshold is the least energy that an electron has to bring for the parts at rest, with no barrier or resonance calculated, and a negative one means that the step gives out energy. Single points in PySCF, in a triple-zeta basis with diffuse functions (quadruple zeta for CCSD(T)), on ωB97X-D3(BJ) structures, with a shared spin–orbit shift and, unless the value is vertical, zero-point energy. A member may never have been made. Each ion has the lowest form that any start reached. Other isomers weren't searched for, and may lie lower. Thresholds of attachment aren't checked against measurements."], "members": [{"member": "e⁻ + TaCl3 → TaCl2 + Cl⁻", "note": "The methods disagree on the spin of TaCl3: the triplet is lower in PBE0-D3(BJ), by up to 0.03 eV. The relaxed TaCl3 is taken as the singlet in every method. The methods disagree on the spin of TaCl2: the doublet is lower in ωB97M-V, by up to 0.03 eV. The relaxed TaCl2 is taken as the quartet in every method. Its own record has more doubts.", "ωB97M-V": 1.38, "PBE0-D3(BJ)": 1.23, "r²SCAN-D4": 1.34, "B2GP-PLYP-D3(BJ)": 1.36, "CCSD(T)": 1.27}, {"member": "e⁻ + TaHCl3 → TaHCl2 + Cl⁻", "ωB97M-V": 1.01, "PBE0-D3(BJ)": 1.06, "r²SCAN-D4": 1.1, "B2GP-PLYP-D3(BJ)": 1.13, "CCSD(T)": 1.01}, {"member": "e⁻ + TaH2Cl3 → TaH2Cl2 + Cl⁻", "ωB97M-V": 0.49, "PBE0-D3(BJ)": 0.68, "r²SCAN-D4": 0.76, "B2GP-PLYP-D3(BJ)": 0.72, "CCSD(T)": 0.62}], "agreement": {"margin": 0.05, "all methods": {"on_each_member's_sign": {"agree": 3, "disagree": 0}, "on_each_pair's_order": {"agree": 3, "disagree": 0}}, "PBE0-D3(BJ) against ωB97M-V": {"on_each_member's_sign": {"agree": 3, "disagree": 0}, "on_each_pair's_order": {"agree": 3, "disagree": 0}, "mean_difference": 0.03, "mean_absolute_difference_as_percent_of_the_mean_size": 13.5, "mean_absolute_difference_in_changes_between_members_as_percent_of_their_mean_size": 38.2}, "r²SCAN-D4 against ωB97M-V": {"on_each_member's_sign": {"agree": 3, "disagree": 0}, "on_each_pair's_order": {"agree": 3, "disagree": 0}, "mean_difference": 0.107, "mean_absolute_difference_as_percent_of_the_mean_size": 13.9, "mean_absolute_difference_in_changes_between_members_as_percent_of_their_mean_size": 34.8}, "B2GP-PLYP-D3(BJ) against ωB97M-V": {"on_each_member's_sign": {"agree": 3, "disagree": 0}, "on_each_pair's_order": {"agree": 3, "disagree": 0}, "mean_difference": 0.11, "mean_absolute_difference_as_percent_of_the_mean_size": 12.8, "mean_absolute_difference_in_changes_between_members_as_percent_of_their_mean_size": 28.1}, "CCSD(T) against ωB97M-V": {"on_each_member's_sign": {"agree": 3, "disagree": 0}, "on_each_pair's_order": {"agree": 3, "disagree": 0}, "mean_difference": 0.00667, "mean_absolute_difference_as_percent_of_the_mean_size": 8.3, "mean_absolute_difference_in_changes_between_members_as_percent_of_their_mean_size": 27.0}}}, {"quantity": "the threshold at 0 K of dissociative ionisation, in eV", "methods_and_checks": ["A threshold is the least energy that an electron has to bring for the parts at rest, with no barrier or resonance calculated, and a negative one means that the step gives out energy. Single points in PySCF, in a triple-zeta basis with diffuse functions (quadruple zeta for CCSD(T)), on ωB97X-D3(BJ) structures, with a shared spin–orbit shift and, unless the value is vertical, zero-point energy. A member may never have been made. Each ion has the lowest form that any start reached. Other isomers weren't searched for, and may lie lower. The check that follows covers only the members that are marked as within it. On 16 measured thresholds of dissociative ionisation (of halomethanes, three hydrides and three carbonyls), ωB97M-V is off by a mean of 0.25 eV (2.1%), which passes the limit of 3% that was set beforehand, as do its trends."], "members": [{"member": "e⁻ + TaCl3 → TaCl2⁺ + Cl + 2 e⁻", "note": "The methods disagree on the spin of TaCl3: the triplet is lower in PBE0-D3(BJ), by up to 0.03 eV. The relaxed TaCl3 is taken as the singlet in every method. In ωB97M-V, TaCl3 is a mixture of spins (⟨S²⟩ is 0.43, against 0.00 for a pure singlet), and no energy is corrected for that.", "ωB97M-V": 12.68, "PBE0-D3(BJ)": 12.51, "r²SCAN-D4": 12.61, "B2GP-PLYP-D3(BJ)": 12.58, "CCSD(T)": 12.61}, {"member": "e⁻ + TaHCl3 → TaHCl2⁺ + Cl + 2 e⁻", "ωB97M-V": 12.43, "PBE0-D3(BJ)": 12.39, "r²SCAN-D4": 12.43, "B2GP-PLYP-D3(BJ)": 12.39, "CCSD(T)": 12.38}, {"member": "e⁻ + TaH2Cl3 → TaH2Cl2⁺ + Cl + 2 e⁻", "ωB97M-V": 11.85, "PBE0-D3(BJ)": 11.9, "r²SCAN-D4": 11.98, "B2GP-PLYP-D3(BJ)": 11.88, "CCSD(T)": 11.86}], "agreement": {"margin": 0.05, "all methods": {"on_each_member's_sign": {"agree": 3, "disagree": 0}, "on_each_pair's_order": {"agree": 3, "disagree": 0}}, "PBE0-D3(BJ) against ωB97M-V": {"on_each_member's_sign": {"agree": 3, "disagree": 0}, "on_each_pair's_order": {"agree": 3, "disagree": 0}, "mean_difference": -0.0533, "mean_absolute_difference_as_percent_of_the_mean_size": 0.7, "mean_absolute_difference_in_changes_between_members_as_percent_of_their_mean_size": 26.5}, "r²SCAN-D4 against ωB97M-V": {"on_each_member's_sign": {"agree": 3, "disagree": 0}, "on_each_pair's_order": {"agree": 3, "disagree": 0}, "mean_difference": 0.02, "mean_absolute_difference_as_percent_of_the_mean_size": 0.5, "mean_absolute_difference_in_changes_between_members_as_percent_of_their_mean_size": 24.1}, "B2GP-PLYP-D3(BJ) against ωB97M-V": {"on_each_member's_sign": {"agree": 3, "disagree": 0}, "on_each_pair's_order": {"agree": 3, "disagree": 0}, "mean_difference": -0.0367, "mean_absolute_difference_as_percent_of_the_mean_size": 0.5, "mean_absolute_difference_in_changes_between_members_as_percent_of_their_mean_size": 15.7}, "CCSD(T) against ωB97M-V": {"on_each_member's_sign": {"agree": 3, "disagree": 0}, "on_each_pair's_order": {"agree": 3, "disagree": 0}, "mean_difference": -0.0367, "mean_absolute_difference_as_percent_of_the_mean_size": 0.4, "mean_absolute_difference_in_changes_between_members_as_percent_of_their_mean_size": 9.6}}}, {"quantity": "the threshold at 0 K of dissociative attachment, with the electron on what remains, in eV", "methods_and_checks": ["A threshold is the least energy that an electron has to bring for the parts at rest, with no barrier or resonance calculated, and a negative one means that the step gives out energy. Single points in PySCF, in a triple-zeta basis with diffuse functions (quadruple zeta for CCSD(T)), on ωB97X-D3(BJ) structures, with a shared spin–orbit shift and, unless the value is vertical, zero-point energy. A member may never have been made. Each ion has the lowest form that any start reached. Other isomers weren't searched for, and may lie lower. Thresholds of attachment aren't checked against measurements."], "members": [{"member": "e⁻ + TaCl3 → TaCl2⁻ + Cl", "note": "The methods disagree on the spin of TaCl3: the triplet is lower in PBE0-D3(BJ), by up to 0.03 eV. The relaxed TaCl3 is taken as the singlet in every method. The methods disagree on the spin of TaCl2⁻: the singlet is lower in r²SCAN-D4, by up to 0.10 eV. The relaxed TaCl2⁻ is taken as the triplet in every method. Its own record has more doubts.", "ωB97M-V": 3.26, "PBE0-D3(BJ)": 3.41, "r²SCAN-D4": 3.71, "B2GP-PLYP-D3(BJ)": 3.31, "CCSD(T)": 3.17}, {"member": "e⁻ + TaHCl3 → TaHCl2⁻ + Cl", "note": "The doublet of TaHCl2⁻ lies too close to its quartet to be sure of its spin.", "ωB97M-V": 3.5, "PBE0-D3(BJ)": 3.44, "r²SCAN-D4": 3.58, "B2GP-PLYP-D3(BJ)": 3.63, "CCSD(T)": 3.46}, {"member": "e⁻ + TaH2Cl3 → TaH2Cl2⁻ + Cl", "ωB97M-V": 2.64, "PBE0-D3(BJ)": 2.81, "r²SCAN-D4": 2.97, "B2GP-PLYP-D3(BJ)": 2.94, "CCSD(T)": 2.78}], "agreement": {"margin": 0.05, "all methods": {"on_each_member's_sign": {"agree": 3, "disagree": 0}, "on_each_pair's_order": {"agree": 2, "disagree": 1}}, "PBE0-D3(BJ) against ωB97M-V": {"on_each_member's_sign": {"agree": 3, "disagree": 0}, "on_each_pair's_order": {"agree": 2, "disagree": 0, "too_close_to_tell": 1}, "mean_difference": 0.0867, "mean_absolute_difference_as_percent_of_the_mean_size": 4.0, "mean_absolute_difference_in_changes_between_members_as_percent_of_their_mean_size": 26.7}, "r²SCAN-D4 against ωB97M-V": {"on_each_member's_sign": {"agree": 3, "disagree": 0}, "on_each_pair's_order": {"agree": 2, "disagree": 1}, "mean_difference": 0.287, "mean_absolute_difference_as_percent_of_the_mean_size": 9.1, "mean_absolute_difference_in_changes_between_members_as_percent_of_their_mean_size": 43.0}, "B2GP-PLYP-D3(BJ) against ωB97M-V": {"on_each_member's_sign": {"agree": 3, "disagree": 0}, "on_each_pair's_order": {"agree": 3, "disagree": 0}, "mean_difference": 0.16, "mean_absolute_difference_as_percent_of_the_mean_size": 5.1, "mean_absolute_difference_in_changes_between_members_as_percent_of_their_mean_size": 29.1}, "CCSD(T) against ωB97M-V": {"on_each_member's_sign": {"agree": 3, "disagree": 0}, "on_each_pair's_order": {"agree": 3, "disagree": 0}, "mean_difference": 0.00333, "mean_absolute_difference_as_percent_of_the_mean_size": 2.9, "mean_absolute_difference_in_changes_between_members_as_percent_of_their_mean_size": 26.7}}}]}